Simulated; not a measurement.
{"formula": "GaGe4V20S40", "space_group": "I-4", "property": "relaxed structure and formation energy", "method": {"name": "r²SCAN", "program": "dft", "known_error": "On compounds other than oxides and halides in our tests, it missed measured formation enthalpies by 0.06 eV per atom and volumes by 1.6% on average. Its competing phases and elements may have used any of our builds. Put on one zero, their energies agreed within 0.13 meV per atom in nine of ten, but about one magnetic run in fifty ended in another state."}, "notes": ["A learned potential took the relaxation's first steps, and DFT finished it. No distortion of lower symmetry was looked for, except any that an order of spins or orbitals brings, so the crystal may be unstable against one.", "The hull is built from a list of measured and predicted phases of these elements, in the same method. Most of those were relaxed by a learned potential and then loosely by DFT, which in a few left the potential's cell as it was.", "In our tests the cohesive energies of 22 transition metals missed by 0.4 eV per atom on average, and a compound carries its elements' errors in proportion.", "A label such as V1 counts that element's sites, in the structure's order.", "Our list of phases has no other structure of this formula, so none was compared.", "The relaxed crystal is itself among the listed phases, one from the Materials Project.", "r²SCAN can choose the wrong magnetic order, or give one to a crystal that really has none."], "caution": "Some of these results are doubtful; see the notes after them.", "values": {"formation_energy_eV_per_atom": -1.059, "energy_above_hull_meV_per_atom": 3, "cohesive_energy_eV_per_atom": 4.6, "band_gap_eV": 0.3, "density_g_per_cm3": 3.79, "volume_Å3_per_atom": 17.96, "magnetic_order": "ferrimagnetic", "kind_of_order_is_decided_in_this_method": false, "net_moment_μB_per_formula_unit": 5.0, "dimensions_of_bonding": 3, "is_polar": false, "nearest_neighbours_Å": {"Ge–S": 2.26, "V–S": 2.27, "Ga–S": 2.31}, "neighbours": {"Ga": "4 S at 2.31 Å [GaS₄ tetrahedron]", "Ge": "4 S (1 at 2.26 and 3 at 2.27 Å) [GeS₄ tetrahedron]", "V1, V2, V3, V4 and V5": "6 S at 2.27 to 2.57 Å and 3 V at 2.87 to 3.02 Å [VS₆ octahedron, uneven bonds, angles 76 to 101°]", "S1, S4, S5, S8 and S10": "3 V at 2.27 to 2.36 Å", "S2, S3, S7 and S9": "1 Ge at 2.26 to 2.27 Å and 3 V at 2.53 to 2.57 Å", "S6": "1 Ga at 2.31 Å and 3 V (1 at 2.53, 1 at 2.54 and 1 at 2.55 Å)"}, "lowest_mixture_of_other_formulas": [{"formula": "V5S8", "space_group": "C2/m", "share_of_atoms": 0.4, "formation_energy_eV_per_atom": -1.2, "structure_is_from": "the Materials Project"}, {"formula": "V3S4", "space_group": "C2/m", "share_of_atoms": 0.215, "formation_energy_eV_per_atom": -1.304, "structure_is_from": "the Materials Project"}, {"formula": "GaV4S8", "space_group": "F-43m", "share_of_atoms": 0.2, "formation_energy_eV_per_atom": -1.136, "structure_is_from": "the Materials Project"}, {"formula": "GeS2", "space_group": "P2_1/c", "share_of_atoms": 0.185, "formation_energy_eV_per_atom": -0.402, "structure_is_from": "the Materials Project"}], "energy_above_that_mixture_meV_per_atom": 3}, "structure": {"cell": {"a": 15.483, "c": 9.738}, "sites": [["Ga", "2a", 0, 0, 0], ["Ge", "8g", 0.0982, 0.2995, 0.5001], ["V", "8g", 0.0108, 0.2576, 0.1074], ["V", "8g", 0.0418, 0.9171, 0.395], ["V", "8g", 0.0546, 0.3848, 0.8941], ["V", "8g", 0.1448, 0.2129, 0.8934], ["V", "8g", 0.1594, 0.6871, 0.394], ["S", "8g", 0.0019, 0.7508, 0.8744], ["S", "8g", 0.0089, 0.7557, 0.3679], ["S", "8g", 0.0454, 0.4071, 0.6341], ["S", "8g", 0.0487, 0.4001, 0.1265], ["S", "8g", 0.0516, 0.8979, 0.6288], ["S", "8g", 0.0544, 0.8924, 0.1389], ["S", "8g", 0.1478, 0.7053, 0.1338], ["S", "8g", 0.1509, 0.7004, 0.6275], ["S", "8g", 0.152, 0.1915, 0.6322], ["S", "8g", 0.1507, 0.1985, 0.1255]], "relaxed_in": "r²SCAN", "before_relaxation": {"source": "a calculated one from the Materials Project", "space_group": "I-4", "cell": {"a": 15.308, "c": 9.696}, "sites": [["Ga", "2a", 0, 0, 0], ["Ge", "8g", 0.0999, 0.2996, 0.4994], ["V", "8g", 0.0215, 0.2593, 0.0971], ["V", "8g", 0.0415, 0.9168, 0.3943], ["V", "8g", 0.0557, 0.3826, 0.8978], ["V", "8g", 0.1386, 0.214, 0.9], ["V", "8g", 0.1592, 0.6823, 0.3917], ["S", "8g", 0.0041, 0.7518, 0.8658], ["S", "8g", 0.0083, 0.7545, 0.3619], ["S", "8g", 0.045, 0.4085, 0.6366], ["S", "8g", 0.0488, 0.4044, 0.1291], ["S", "8g", 0.0523, 0.8952, 0.6274], ["S", "8g", 0.0535, 0.8892, 0.1372], ["S", "8g", 0.1441, 0.7093, 0.1335], ["S", "8g", 0.1508, 0.7001, 0.6251], ["S", "8g", 0.154, 0.1909, 0.6369], ["S", "8g", 0.1542, 0.1956, 0.1311]]}}, "notes_on_the_results": {"notes": ["Through its 4 S, Ga shares corners with 12 V. Through its 4 S, Ge shares corners with 12 V. Through their 6 S, V1, V2 and V4 each share edges with 6 V, and corners with 1 Ga and 2 Ge. Through their 6 S, V3 and V5 each share edges with 6 V, and corners with 3 Ge.", "The formation energy is relative to α-Ga, diamond Ge, bcc V and orthorhombic S₈.", "The magnetic order is undecided, since the lowest states are too close to rank with confidence.", "Whether the band gap is direct is left open, since the calculated cell is nearly 5 copies of a smaller one, whose bands it folds together.", "Without a U, the gap in r²SCAN of a compound with moments on an open d shell can be several times too narrow."]}, "run_times": {"relaxation_and_ground_state": ["The learned potential PET-OMat, first guess at the structure, which DFT may not use (65 atoms): 9 s on 4 vCPUs (Intel Xeon).", "r²SCAN single point, 70 runs: from 12 s (65 atoms, 3×3×3 k-mesh, light settings) to 7.9 min (65 atoms, 3×3×3 k-mesh, spin-polarised, light settings) on 16 vCPUs, summing to 1.9 h.", "r²SCAN relaxation (65 atoms, 45 k-points, spin-polarised, 16 steps): 69 min on 16 vCPUs (AMD EPYC).", "r²SCAN relaxation, 12 runs (spin-polarised): from 78 s (65 atoms, 3×3×3 k-mesh, 7 steps) to 8.4 min (65 atoms, 32 k-points, 11 steps) on 16 vCPUs, summing to 39 min.", "r²SCAN single point with band energies, 2 runs (65 atoms, 32 k-points, spin-polarised): 73 s (bands at 20 k-points) and 1.9 min (bands at 26 k-points) on 16 vCPUs (AMD EPYC).", "Together these used 59 vCPU-hours."]}}